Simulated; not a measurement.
{"formula": "Sr2GaGeAs", "space_group": "P2_1/m", "property": "optical response and colour of a metal", "method": {"name": "r²SCAN+rVV10", "program": "dft", "known_error": "In our tests on 21 metals, its reflectance near 633 nm missed the measured one by 4 percentage points in the median, but by 19 to 28 in copper, TiN and AuAl₂, and in an earlier test by 38 in VN."}, "notes": ["The spectrum is that of independent particles, without local fields or spin–orbit coupling. The free electrons' damping isn't calculated, but taken as 0.1 eV. The transitions between bands are smeared by 0.1 eV, and their lifetimes, which would smooth peaks and dips, are left out.", "A reflectance is a flat surface's at normal incidence, and the colour is that of its mirror reflection in daylight. They and ε are means over polarisations. The film is free-standing and has that mean ε, and the sunlight is AM1.5G. The sphere is far smaller than the wavelength, and a value for a range is a mean over photon energy."], "caution": "The crystal's structure or ground state is in some doubt; see the notes after the results.", "values": {"unscreened_plasma_energy_of_free_electrons_eV": null, "polarisation_of_plasmon_and_onset": "none, as they are those of the mean ε", "lowest_plasmon_eV": null, "interband_onset_eV": 0.78, "reflectance_percent": {"450 nm": 38, "550 nm": 38, "633 nm": 37, "650 nm": 37}, "permittivity_at_633_nm": {"ε1": 7.9, "ε2": 9.7}, "interband_ε2": {"0.5 eV": 0.02, "0.75 eV": 0.52, "1 eV": 8.6, "1.25 eV": 15, "1.5 eV": 13, "2 eV": 9.7, "3 eV": 11, "5 eV": 7.3}, "colour_CIELAB": {"L*": 68, "a*": -2, "b*": -1, "C*": 2}, "sunlight_absorbed_by_an_opaque_piece_percent": 60, "daylight_through_a_10_nm_film_percent": 37, "width_of_hyperbolic_range_eV": 0.0, "absorption_of_a_small_sphere_in_water_um2_per_um3": {"400 to 700 nm": 13, "700 to 1350 nm": 3.5}, "mean_interband_ε2_from_800_to_2500_nm": 7.9}, "structure": {"cell": {"a": 7.561, "b": 4.265, "c": 9.433, "beta": 107.35}, "sites": [["Sr", "2e", 0.185, 0.25, 0.4066], ["Sr", "2e", 0.2354, 0.25, 0.9636], ["Ga", "2e", 0.4981, 0.25, 0.7321], ["Ge", "2e", 0.688, 0.25, 0.3013], ["As", "2e", 0.8257, 0.25, 0.8232]], "relaxed_in": "r²SCAN+rVV10", "starting_structure": "a calculated one from the Alexandria database"}, "ground_state": {"method": "r²SCAN+rVV10", "program": "dft", "energy_above_hull_meV_per_atom": 88, "magnetic_order": "none"}, "notes_on_the_results": {"notes": ["In this method it is a semimetal, whose few free carriers depend on how the Fermi level is smeared. Their plasma energy comes out about 0.2 eV (0.3 along b, 0.1 at 44° from a and 0.1 at 27° from c), which is too rough to count as a value, and the plasmon gets none either.", "Up to 8 eV, the mean ε₂ of the transitions between bands has local peaks of 16 at 1.3 eV and 12 at 2.5 eV. It first reaches 1 at 0.78 eV.", "At 633 nm, depending on the polarisation, the reflectance runs from 31 to 41%, a contrast of 10 points.", "The absorption of a small sphere of it in water has no strong, clear peak between 0.5 and 5 eV, but rises to 57 μm² per μm³ by 5 eV. The sphere's plasmon needs ε₁ near −3.5 and a small ε₂.", "From 4.48 eV to 6.25 eV, ε₁ is negative for one polarisation and positive for another, and that is the widest of several such stretches. But to count as hyperbolic it has to be larger in size than ε₂ in both, and no such range is 0.05 eV wide. Within that stretch it comes nearest at 5.32 eV, where ε is −3.7 + 6.3i perpendicular to the bc plane and 3.2 + 6.0i along c.", "The remaining notes are on the crystal's structure and ground state.", "The ground state's bands, in r²SCAN+rVV10, touch or overlap only slightly, and that functional can close a real gap."]}, "run_times": {"this_property": ["r²SCAN+rVV10 single point with independent-particle optics (10 atoms, 120 k-points, 60-point k-mesh for the optics, 161 bands, k·p interpolation between the k-points): 2.0 min on 4 vCPUs (AMD EPYC)."]}}